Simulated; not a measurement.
{"formula": "Y2Zn2Al", "space_group": "Cmmm", "property": "relaxed structure and formation energy", "method": {"name": "r²SCAN", "program": "dft", "known_error": "On alloys and other crystals with few anions or none in our tests, it missed measured formation enthalpies by 0.05 eV per atom and volumes by 1.5% on average. Its competing phases and elements may have used any of our builds. Put on one zero, their energies agreed within 0.13 meV per atom in nine of ten, but about one magnetic run in fifty ended in another state."}, "notes": ["A learned potential took the relaxation's first steps, and DFT finished it. No distortion of lower symmetry was looked for, except any that an order of spins or orbitals brings, so the crystal may be unstable against one.", "The hull is built from a list of measured and predicted phases of these elements, in the same method. Most of those were relaxed by a learned potential and then loosely by DFT, which in a few left the potential's cell as it was.", "In our tests the cohesive energies of 22 transition metals missed by 0.4 eV per atom on average, and a compound carries its elements' errors in proportion.", "The states at the Fermi level are averaged over about 0.1 eV.", "The formation energy is relative to hcp Y (ferromagnetic in r²SCAN, unlike the real metal; the moments lower that metal by about 40 meV per Y atom), hcp Zn and fcc Al.", "Our list of phases has no other structure of this formula, so none was compared."], "structure": {"cell": {"a": 4.351, "b": 13.773, "c": 3.56}, "sites": [["Y", "4i", 0, 0.1213, 0], ["Zn", "4j", 0, 0.2992, 0.5], ["Al", "2c", 0.5, 0, 0.5]], "relaxed_in": "r²SCAN", "before_relaxation": {"source": "a calculated one from the Alexandria database", "space_group": "Cmmm", "cell": {"a": 4.4, "b": 13.917, "c": 3.526}, "sites": [["Y", "4i", 0, 0.1196, 0], ["Zn", "4j", 0, 0.2998, 0.5], ["Al", "2c", 0.5, 0, 0.5]]}}, "values": {"formation_energy_eV_per_atom": -0.431, "energy_above_hull_meV_per_atom": 35, "cohesive_energy_eV_per_atom": 3.39, "band_gap_eV": 0.0, "states_at_fermi_level_per_eV_per_atom": 0.73, "unenhanced_sommerfeld_coefficient_mJ_per_K2_per_mol_of_atoms": 1.72, "density_g_per_cm3": 5.22, "volume_Å3_per_atom": 21.34, "magnetic_order": "none", "dimensions_of_bonding": 3, "is_polar": false, "nearest_neighbours_Å": {"Zn–Zn": 2.56, "Zn–Al": 2.77, "Y–Zn": 3.02}, "neighbours": {"Y": "6 Zn (4 at 3.02 and 2 at 3.03 Å), 4 Al at 3.27 Å and 3 Y (1 at 3.34 and 2 at 3.56 Å)", "Zn": "2 Zn at 2.56 Å, 1 Al at 2.77 Å and 6 Y (4 at 3.02 and 2 at 3.03 Å)", "Al": "2 Zn at 2.77 Å (180° apart) and 8 Y at 3.27 Å"}, "shortest_distances_of_other_pairs_Å": {"Al–Al": 3.56}, "lowest_mixture_of_other_formulas": [{"formula": "YZnAl", "space_group": "Pnma", "share_of_atoms": 0.6, "formation_energy_eV_per_atom": -0.52, "structure_is_by_analogy": true}, {"formula": "YZn", "space_group": "Pm-3m", "share_of_atoms": 0.4, "formation_energy_eV_per_atom": -0.386}], "energy_above_that_mixture_meV_per_atom": 35}, "notes_on_the_results": {"notes": ["No lower state came from starting with parallel or opposed spins."]}, "run_times": {"relaxation_and_ground_state": ["The learned potential PET-MAD, first guess at the structure, which DFT may not use (5 atoms): 10 s on 4 vCPUs (Intel Xeon).", "r²SCAN single point, 11 runs: from 5 s (5 atoms, 336 k-points, light settings) to 12 s (5 atoms, 320 k-points, spin-polarised, light settings) on 4 vCPUs, summing to 95 s.", "r²SCAN single point, 2 runs (10 atoms, spin-polarised, light settings): 8 s (192 k-points) and 21 s (168 k-points) on 16 vCPUs (AMD EPYC).", "r²SCAN relaxation (5 atoms, 336 k-points, 5 steps): 10 s on 4 vCPUs (AMD EPYC).", "r²SCAN single point with band energies (5 atoms, 432 k-points, bands at 351 k-points): 11 s on 4 vCPUs (AMD EPYC).", "Together these used 16 vCPU-minutes."]}}